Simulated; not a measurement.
{"formula": "BaCaBe2(BO3)2F2", "space_group": "P-3c1", "property": "electric field gradients and quadrupole couplings", "method": {"name": "r²SCAN", "program": "dft", "known_error": "In our tests on 74 crystals, 83 quadrupole couplings of various elements lay typically 10% from the measured ones, and within 25% four times in five, though small ones can be far off."}, "notes": ["The gradients are for atoms at rest. Vzz is the tensor's principal value of largest size. A coupling is the size of eQVzz/h, for the isotope's tabulated quadrupole moment Q (Stone, IAEA, INDC(NDS)-0833, 2021).", "The remaining notes are on the crystal's structure and ground state.", "The gap in r²SCAN is typically 20 to 30% too narrow, by our tests."], "caution": "Some of these results are doubtful; see the notes after them.", "values": {"sites": {"Ba": {"Vzz_1e21_V_per_m2": 8.55, "asymmetry": 0.0, "isotope": "137Ba", "quadrupole_coupling_size_MHz": 48.8, "highest_NQR_line_MHz": 24.4}, "Ca": {"Vzz_1e21_V_per_m2": -3.46, "asymmetry": 0.0, "isotope": "43Ca", "quadrupole_coupling_size_MHz": 3.41, "highest_NQR_line_MHz": 0.732}, "Be": {"Vzz_1e21_V_per_m2": 0.3, "asymmetry": 0.0, "isotope": "9Be", "quadrupole_coupling_size_MHz": 0.386, "highest_NQR_line_MHz": 0.193}, "B": {"Vzz_1e21_V_per_m2": 2.66, "asymmetry": 0.0, "Vzz_axis": "along c", "isotope": "11B", "quadrupole_coupling_size_MHz": 2.61, "highest_NQR_line_MHz": 1.31}, "O": {"Vzz_1e21_V_per_m2": 6.27, "asymmetry": 0.83, "isotope": "17O", "quadrupole_coupling_size_MHz": 3.88, "highest_NQR_line_MHz": 1.06}, "F": {"Vzz_1e21_V_per_m2": 4.66, "asymmetry": 0.0}}}, "structure": {"cell": {"a": 4.69, "c": 16.041}, "sites": [["Ba", "2a", 0, 0, 0.25], ["Ca", "2b", 0, 0, 0], ["Be", "4d", "1/3", "2/3", 0.1226], ["B", "4d", "1/3", "2/3", 0.4024], ["O", "12g", 0.024, 0.3922, 0.4038], ["F", "4d", "1/3", "2/3", 0.2231]], "relaxed_in": "r²SCAN", "starting_structure": "a calculated one from the Open Quantum Materials Database"}, "ground_state": {"method": "r²SCAN", "program": "dft", "energy_above_hull_meV_per_atom": 0, "magnetic_order": "none"}, "notes_on_the_results": {"notes": ["By Löwdin's projections, B's p orbital along the axis of Vzz holds 0.53 electrons, and the two across it 0.64 each on average. These counts move charge from anions to cations, so they compare only between sites with like neighbours, and to about 0.03 electron. In our tests an imbalance of under 0.2 electron followed the gradient poorly.", "Where the asymmetry is near 1, Vzz's sign and axis say little."]}, "run_times": {"this_property": ["r²SCAN single point with electric field gradients (28 atoms, 144 k-points): 10 s on 4 vCPUs (AMD EPYC).", "r²SCAN single point (28 atoms, 144 k-points): 15 s on 4 vCPUs (AMD EPYC).", "Together these used 1.7 vCPU-minutes."]}}